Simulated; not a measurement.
{"material": "amorphous Si₀.₇In₀.₃O₁.₈₅ on 4H-SiC", "family": "amorphous insulators on GaN and silicon carbide", "design": {"channel": "4H-SiC", "host": "Si", "guest": "In", "share": 0.3, "nitrogen": 0}, "what": "one periodic stack of amorphous Si₀.₇In₀.₃O₁.₈₅ and 4H-SiC(0001), with two interfaces", "formula": "In12C120H24O86Si148", "method": "Quenched from the melt with the learned potential PET-MAD, and partly relaxed in r²SCAN with the channel's inner planes held. The barriers use this stack's line-up, HSE06 edges for the channel, and dielectric-dependent PBE0 edges for the vibrating glass. The channel is two mirrored halves, whose backs are capped with hydrogen and face each other across a gap.", "check_against_measurements": {"summary": "Barriers for holes were compared with 18 photoemission values from three groups, mostly of simple oxides on GaN. A change of insulator within one group's values was 0.63 eV off, against 1.03 eV for predicting no change, but among the metal oxides alone it was hardly better than predicting no change. Barriers for electrons failed the same check (1.6 eV off, no better than no change), and oxynitrides, the interface's own dipole and the other properties are unchecked.", "properties": {"barrier for holes": {"bar": "missed, with an error in a change of 0.63 eV, where 0.5 was allowed and predicting no change gives 1.03", "least_change_taken_as_resolved": "0.65 eV"}}, "failed": {"barrier for electrons": "an error in a change of 1.63 eV, against a bar of 0.50 and 1.60 for predicting no change"}}, "known_limit": "Against 12 measured cases on GaN and SiC, ten of this method's conduction edges were within about 0.8 eV, as often high as low. MgO's was about 3 eV too low, and that of an oxide of Al and Ti 1.5 eV too high. So a change in the barrier for electrons between insulators was no better than predicting none.", "caveats": ["By our own rule, a cell is partly crystallised if its cations' strongest Bragg peak is over half a perfect crystal's. Glassy ones have 0.15 to 0.4 of it, and some lie between.", "The hybrid's gaps of these glasses can miss those of real films by about 2 eV either way. Silica's is 9.9 eV against a measured 8.9 (Afanas'ev and Stesmans, 2000), and MgO's barriers on GaN are 2.3 eV for holes and 0.1 for electrons, against a measured 1.2 and 2.8 (Supardan and colleagues, 2019)."], "against_photoemission": "This very pair wasn't compared. In the check's SiO₂ on 4H-SiC, the insulator's conduction edge over the channel's valence edge is 0.13 eV above one group's measured value, and the barrier for holes is 0.88 eV above one group's measured value. This design may miss by another amount.", "quench_ps": 13.8, "partly_crystallised": false, "strongest_bragg_peak_of_the_cations": 0.168, "barriers_ev": {"electrons": 0.684, "holes": 2.556}, "r2scan_gap_at_one_k_point_ev": 2.433, "largest_force_left_ev_angstrom": 0.045, "structure_from_learned_potential": {"lattice_angstrom": [[9.228, 5.328, 0.0], [-9.228, 5.328, 0.0], [0.0, 0.0, 47.398]], "sites_fractional": [["Si", 0.0032, 0.5018, 0.579], ["Si", 0.1645, 0.8337, 0.58], ["Si", 0.002, 0.0054, 0.5784], ["Si", 0.1645, 0.3339, 0.5784], ["Si", 0.3356, 0.6745, 0.5795], ["Si", 0.3295, 0.1694, 0.579], ["Si", 0.5036, 0.5068, 0.5783], ["Si", 0.6672, 0.8373, 0.576], ["Si", 0.5009, 0.0042, 0.577], ["Si", 0.662, 0.3326, 0.5788], ["Si", 0.8339, 0.6708, 0.5766], ["Si", 0.8319, 0.1731, 0.5768], ["C", 0.1676, 0.6692, 0.5655], ["C", 0.3305, 0.0025, 0.5659], ["C", 0.1659, 0.1699, 0.5643], ["C", 0.3332, 0.5035, 0.5669], ["C", 0.5005, 0.8355, 0.5642], ["C", 0.4976, 0.3363, 0.5658], ["C", 0.6678, 0.6703, 0.5636], ["C", 0.8345, 0.0046, 0.5652], ["C", 0.6663, 0.1717, 0.5636], ["C", 0.8335, 0.5013, 0.5662], ["C", 0.0001, 0.8374, 0.5652], ["C", 0.0015, 0.3369, 0.5648], ["Si", 0.1671, 0.6672, 0.5256], ["Si", 0.3322, 0.0004, 0.5257], ["Si", 0.1666, 0.1671, 0.5249], ["Si", 0.3331, 0.5005, 0.5257], ["Si", 0.4996, 0.8332, 0.5248], ["Si", 0.4992, 0.3334, 0.5254], ["Si", 0.6667, 0.6671, 0.5243], ["Si", 0.8337, 0.0008, 0.525], ["Si", 0.6665, 0.1678, 0.5246], ["Si", 0.8334, 0.4999, 0.5255], ["Si", 0.0004, 0.8344, 0.5252], ["Si", 0.0006, 0.3342, 0.525], ["C", 0.1667, 0.5, 0.5119], ["C", 0.3333, 0.8333, 0.5119], ["C", 0.1667, 1.0, 0.5119], ["C", 0.3333, 0.3333, 0.5119], ["C", 0.5, 0.6667, 0.5119], ["C", 0.5, 0.1667, 0.5119], ["C", 0.6667, 0.5, 0.5119], ["C", 0.8333, 0.8333, 0.5119], ["C", 0.6667, 1.0, 0.5119], ["C", 0.8333, 0.3333, 0.5119], ["C", 0.0, 0.6667, 0.5119], ["C", 0.0, 0.1667, 0.5119], ["Si", 0.1667, 0.5, 0.4719], ["Si", 0.3333, 0.8333, 0.4719], ["Si", 0.1667, 1.0, 0.4719], ["Si", 0.3333, 0.3333, 0.4719], ["Si", 0.5, 0.6667, 0.4719], ["Si", 0.5, 0.1667, 0.4719], ["Si", 0.6667, 0.5, 0.4719], ["Si", 0.8333, 0.8333, 0.4719], ["Si", 0.6667, 1.0, 0.4719], ["Si", 0.8333, 0.3333, 0.4719], ["Si", 0.0, 0.6667, 0.4719], ["Si", 0.0, 0.1667, 0.4719], ["C", 0.1667, 0.6667, 0.4586], ["C", 0.3333, 0.0, 0.4586], ["C", 0.1667, 0.1667, 0.4586], ["C", 0.3333, 0.5, 0.4586], ["C", 0.5, 0.8333, 0.4586], ["C", 0.5, 0.3333, 0.4586], ["C", 0.6667, 0.6667, 0.4586], ["C", 0.8333, 0.0, 0.4586], ["C", 0.6667, 0.1667, 0.4586], ["C", 0.8333, 0.5, 0.4586], ["C", 0.0, 0.8333, 0.4586], ["C", 0.0, 0.3333, 0.4586], ["Si", 0.1667, 0.6667, 0.4188], ["Si", 0.3333, 0.0, 0.4188], ["Si", 0.1667, 0.1667, 0.4188], ["Si", 0.3333, 0.5, 0.4188], ["Si", 0.5, 0.8333, 0.4188], ["Si", 0.5, 0.3333, 0.4188], ["Si", 0.6667, 0.6667, 0.4188], ["Si", 0.8333, 0.0, 0.4188], ["Si", 0.6667, 0.1667, 0.4188], ["Si", 0.8333, 0.5, 0.4188], ["Si", 0.0, 0.8333, 0.4188], ["Si", 0.0, 0.3333, 0.4188], ["C", 1.0, 0.5, 0.4056], ["C", 0.1667, 0.8333, 0.4056], ["C", 0.0, 0.0, 0.4056], ["C", 0.1667, 0.3333, 0.4056], ["C", 0.3333, 0.6667, 0.4056], ["C", 0.3333, 0.1667, 0.4056], ["C", 0.5, 0.5, 0.4056], ["C", 0.6667, 0.8333, 0.4056], ["C", 0.5, 1.0, 0.4056], ["C", 0.6667, 0.3333, 0.4056], ["C", 0.8333, 0.6667, 0.4056], ["C", 0.8333, 0.1667, 0.4056], ["Si", 1.0, 0.5, 0.3657], ["Si", 0.1667, 0.8333, 0.3657], ["Si", 0.0, 0.0, 0.3657], ["Si", 0.1667, 0.3333, 0.3657], ["Si", 0.3333, 0.6667, 0.3657], ["Si", 0.3333, 0.1667, 0.3657], ["Si", 0.5, 0.5, 0.3657], ["Si", 0.6667, 0.8333, 0.3657], ["Si", 0.5, 1.0, 0.3657], ["Si", 0.6667, 0.3333, 0.3657], ["Si", 0.8333, 0.6667, 0.3657], ["Si", 0.8333, 0.1667, 0.3657], ["C", 0.1667, 0.6667, 0.3524], ["C", 0.3333, 0.0, 0.3524], ["C", 0.1667, 0.1667, 0.3524], ["C", 0.3333, 0.5, 0.3524], ["C", 0.5, 0.8333, 0.3524], ["C", 0.5, 0.3333, 0.3524], ["C", 0.6667, 0.6667, 0.3524], ["C", 0.8333, 0.0, 0.3524], ["C", 0.6667, 0.1667, 0.3524], ["C", 0.8333, 0.5, 0.3524], ["C", 0.0, 0.8333, 0.3524], ["C", 0.0, 0.3333, 0.3524], ["H", 0.1667, 0.6667, 0.3298], ["H", 0.3333, 0.0, 0.3298], ["H", 0.1667, 0.1667, 0.3298], ["H", 0.3333, 0.5, 0.3298], ["H", 0.5, 0.8333, 0.3298], ["H", 0.5, 0.3333, 0.3298], ["H", 0.6667, 0.6667, 0.3298], ["H", 0.8333, 0.0, 0.3298], ["H", 0.6667, 0.1667, 0.3298], ["H", 0.8333, 0.5, 0.3298], ["H", 0.0, 0.8333, 0.3298], ["H", 0.0, 0.3333, 0.3298], ["Si", 0.0029, 0.5035, 0.0003], ["Si", 0.1653, 0.8313, 0.9997], ["Si", 0.9996, 0.0014, 0.0007], ["Si", 0.1626, 0.3281, 0.9996], ["Si", 0.3292, 0.6669, 0.0001], ["Si", 0.3293, 0.1667, 0.0004], ["Si", 0.4922, 0.4999, 0.0003], ["Si", 0.6698, 0.833, 0.9996], ["Si", 0.5002, 0.0051, 0.9994], ["Si", 0.666, 0.3382, 0.001], ["Si", 0.8309, 0.6627, 0.9994], ["Si", 0.8261, 0.1678, 0.9986], ["C", 0.1663, 0.6683, 0.0146], ["C", 0.3314, 0.9998, 0.0124], ["C", 0.1649, 0.1661, 0.0148], ["C", 0.3267, 0.4989, 0.0133], ["C", 0.5006, 0.8347, 0.0116], ["C", 0.4966, 0.3342, 0.0131], ["C", 0.6646, 0.6644, 0.0129], ["C", 0.8322, 0.0028, 0.0126], ["C", 0.6643, 0.1697, 0.0136], ["C", 0.835, 0.501, 0.0137], ["C", 0.9972, 0.8317, 0.0122], ["C", 0.9968, 0.332, 0.0117], ["Si", 0.1666, 0.6669, 0.0536], ["Si", 0.333, 0.9998, 0.0528], ["Si", 0.1664, 0.1668, 0.0537], ["Si", 0.3317, 0.4996, 0.0531], ["Si", 0.5002, 0.8337, 0.0525], ["Si", 0.4992, 0.3334, 0.0531], ["Si", 0.6664, 0.6662, 0.053], ["Si", 0.8332, 0.0009, 0.0528], ["Si", 0.6665, 0.1672, 0.0532], ["Si", 0.834, 0.5004, 0.0533], ["Si", 0.9995, 0.8327, 0.0527], ["Si", 0.9993, 0.3328, 0.0526], ["C", 0.1667, 0.5, 0.0663], ["C", 0.3333, 0.8333, 0.0663], ["C", 0.1667, 1.0, 0.0663], ["C", 0.3333, 0.3333, 0.0663], ["C", 0.5, 0.6667, 0.0663], ["C", 0.5, 0.1667, 0.0663], ["C", 0.6667, 0.5, 0.0663], ["C", 0.8333, 0.8333, 0.0663], ["C", 0.6667, 1.0, 0.0663], ["C", 0.8333, 0.3333, 0.0663], ["C", 0.0, 0.6667, 0.0663], ["C", 0.0, 0.1667, 0.0663], ["Si", 0.1667, 0.5, 0.1062], ["Si", 0.3333, 0.8333, 0.1062], ["Si", 0.1667, 1.0, 0.1062], ["Si", 0.3333, 0.3333, 0.1062], ["Si", 0.5, 0.6667, 0.1062], ["Si", 0.5, 0.1667, 0.1062], ["Si", 0.6667, 0.5, 0.1062], ["Si", 0.8333, 0.8333, 0.1062], ["Si", 0.6667, 1.0, 0.1062], ["Si", 0.8333, 0.3333, 0.1062], ["Si", 0.0, 0.6667, 0.1062], ["Si", 0.0, 0.1667, 0.1062], ["C", 0.1667, 0.6667, 0.1195], ["C", 0.3333, 0.0, 0.1195], ["C", 0.1667, 0.1667, 0.1195], ["C", 0.3333, 0.5, 0.1195], ["C", 0.5, 0.8333, 0.1195], ["C", 0.5, 0.3333, 0.1195], ["C", 0.6667, 0.6667, 0.1195], ["C", 0.8333, 0.0, 0.1195], ["C", 0.6667, 0.1667, 0.1195], ["C", 0.8333, 0.5, 0.1195], ["C", 0.0, 0.8333, 0.1195], ["C", 0.0, 0.3333, 0.1195], ["Si", 0.1667, 0.6667, 0.1594], ["Si", 0.3333, 0.0, 0.1594], ["Si", 0.1667, 0.1667, 0.1594], ["Si", 0.3333, 0.5, 0.1594], ["Si", 0.5, 0.8333, 0.1594], ["Si", 0.5, 0.3333, 0.1594], ["Si", 0.6667, 0.6667, 0.1594], ["Si", 0.8333, 0.0, 0.1594], ["Si", 0.6667, 0.1667, 0.1594], ["Si", 0.8333, 0.5, 0.1594], ["Si", 0.0, 0.8333, 0.1594], ["Si", 0.0, 0.3333, 0.1594], ["C", 1.0, 0.5, 0.1725], ["C", 0.1667, 0.8333, 0.1725], ["C", 0.0, 0.0, 0.1725], ["C", 0.1667, 0.3333, 0.1725], ["C", 0.3333, 0.6667, 0.1725], ["C", 0.3333, 0.1667, 0.1725], ["C", 0.5, 0.5, 0.1725], ["C", 0.6667, 0.8333, 0.1725], ["C", 0.5, 1.0, 0.1725], ["C", 0.6667, 0.3333, 0.1725], ["C", 0.8333, 0.6667, 0.1725], ["C", 0.8333, 0.1667, 0.1725], ["Si", 1.0, 0.5, 0.2125], ["Si", 0.1667, 0.8333, 0.2125], ["Si", 0.0, 0.0, 0.2125], ["Si", 0.1667, 0.3333, 0.2125], ["Si", 0.3333, 0.6667, 0.2125], ["Si", 0.3333, 0.1667, 0.2125], ["Si", 0.5, 0.5, 0.2125], ["Si", 0.6667, 0.8333, 0.2125], ["Si", 0.5, 1.0, 0.2125], ["Si", 0.6667, 0.3333, 0.2125], ["Si", 0.8333, 0.6667, 0.2125], ["Si", 0.8333, 0.1667, 0.2125], ["C", 0.1667, 0.6667, 0.2258], ["C", 0.3333, 0.0, 0.2258], ["C", 0.1667, 0.1667, 0.2258], ["C", 0.3333, 0.5, 0.2258], ["C", 0.5, 0.8333, 0.2258], ["C", 0.5, 0.3333, 0.2258], ["C", 0.6667, 0.6667, 0.2258], ["C", 0.8333, 0.0, 0.2258], ["C", 0.6667, 0.1667, 0.2258], ["C", 0.8333, 0.5, 0.2258], ["C", 0.0, 0.8333, 0.2258], ["C", 0.0, 0.3333, 0.2258], ["H", 0.1667, 0.6667, 0.2484], ["H", 0.3333, 0.0, 0.2484], ["H", 0.1667, 0.1667, 0.2484], ["H", 0.3333, 0.5, 0.2484], ["H", 0.5, 0.8333, 0.2484], ["H", 0.5, 0.3333, 0.2484], ["H", 0.6667, 0.6667, 0.2484], ["H", 0.8333, 0.0, 0.2484], ["H", 0.6667, 0.1667, 0.2484], ["H", 0.8333, 0.5, 0.2484], ["H", 0.0, 0.8333, 0.2484], ["H", 0.0, 0.3333, 0.2484], ["O", 0.6603, 0.91, 0.8235], ["Si", 0.5302, 0.3985, 0.6955], ["O", 0.0789, 0.4348, 0.8081], ["O", 0.1624, 0.2456, 0.8134], ["O", 0.1445, 0.2692, 0.8765], ["Si", 0.7415, 0.4963, 0.9451], ["O", 0.6163, 0.4994, 0.9261], ["Si", 0.6531, 0.0985, 0.9437], ["O", 0.1582, 0.1826, 0.6613], ["O", 0.7982, 0.833, 0.9135], ["Si", 0.6527, 0.3297, 0.6471], ["O", 0.787, 0.0091, 0.8774], ["O", 0.0256, 0.5258, 0.9658], ["O", 0.8544, 0.1118, 0.6611], ["In", 0.8093, 0.5802, 0.8539], ["In", 0.8519, 0.0316, 0.7018], ["Si", 0.2948, 0.4284, 0.8819], ["O", 0.0182, 0.0163, 0.9664], ["O", 0.6909, 0.5217, 0.7684], ["Si", 0.9953, 0.8075, 0.8036], ["O", 0.8331, 0.2799, 0.8795], ["O", 0.0868, 0.1965, 0.7164], ["O", 0.9113, 0.4813, 0.7559], ["Si", 0.2531, 0.8085, 0.7322], ["O", 0.012, 0.9685, 0.8766], ["O", 0.5353, 0.5409, 0.6126], ["In", 0.1275, 0.5472, 0.7706], ["Si", 0.9753, 0.7877, 0.7062], ["Si", 0.1612, 0.1557, 0.9527], ["O", 0.2389, 0.7585, 0.7647], ["Si", 0.3625, 0.7218, 0.6475], ["O", 0.1575, 0.2991, 0.9652], ["O", 0.3476, 0.6896, 0.6139], ["O", 0.2285, 0.1994, 0.7638], ["In", 0.8179, 0.366, 0.7175], ["O", 0.1526, 0.3115, 0.6138], ["O", 0.1478, 0.8192, 0.6136], ["O", 0.6415, 0.3235, 0.6129], ["O", 0.5512, 0.385, 0.6613], ["O", 0.8199, 0.6767, 0.6121], ["O", 0.6333, 0.8533, 0.6954], ["O", 0.5639, 0.564, 0.7016], ["O", 0.2267, 0.6595, 0.7145], ["O", 0.4286, 0.421, 0.7904], ["O", 0.4521, 0.8862, 0.6588], ["O", 0.9007, 0.2014, 0.8282], ["Si", 0.2105, 0.2753, 0.6907], ["Si", 0.7509, 0.3374, 0.8996], ["In", 0.4842, 0.2948, 0.8515], ["O", 0.1949, 0.4286, 0.748], ["O", 0.763, 0.7632, 0.857], ["O", 0.9921, 0.4256, 0.6899], ["Si", 0.1739, 0.6637, 0.8837], ["O", 0.3062, 0.1779, 0.6137], ["In", 0.6909, 0.0757, 0.8495], ["O", 0.5138, 0.0288, 0.9651], ["O", 0.6746, 0.8279, 0.6117], ["O", 0.8268, 0.1812, 0.6109], ["O", 0.8231, 0.4453, 0.6536], ["O", 0.9143, 0.893, 0.7131], ["O", 0.6715, 0.3579, 0.9668], ["O", 0.0086, 0.5746, 0.8706], ["Si", 0.6782, 0.6837, 0.6251], ["Si", 0.6704, 0.8339, 0.9322], ["O", 0.6446, 0.4467, 0.8236], ["O", 0.0208, 0.0271, 0.6133], ["Si", 0.0237, 0.2585, 0.8039], ["O", 0.7994, 0.1661, 0.9641], ["O", 0.6739, 0.4009, 0.8784], ["O", 0.5232, 0.6877, 0.9241], ["O", 0.0095, 0.4967, 0.6136], ["In", 0.0117, 0.3901, 0.8539], ["O", 0.1306, 0.8433, 0.7215], ["Si", 0.1674, 0.6678, 0.9518], ["O", 0.4467, 0.6453, 0.6612], ["Si", 0.1645, 0.54, 0.6904], ["O", 0.3085, 0.1658, 0.966], ["O", 0.9921, 0.7653, 0.6736], ["O", 0.6265, 0.1776, 0.6606], ["Si", 0.1509, 0.1208, 0.8857], ["O", 0.221, 0.5337, 0.876], ["O", 0.9835, 0.2027, 0.7711], ["In", 0.3024, 0.9746, 0.8411], ["O", 0.8596, 0.6275, 0.7215], ["O", 0.3363, 0.428, 0.9152], ["O", 0.6467, 0.9678, 0.9259], ["O", 0.4216, 0.4502, 0.8618], ["O", 0.3087, 0.6662, 0.9656], ["O", 0.8235, 0.6414, 0.9647], ["Si", 0.1276, 0.2575, 0.7501], ["O", 0.6934, 0.8314, 0.9659], ["Si", 0.853, 0.6011, 0.7557], ["Si", 0.5878, 0.6977, 0.6817], ["O", 0.4682, 0.5006, 0.9666], ["O", 0.8399, 0.4718, 0.922], ["O", 0.9583, 0.7528, 0.7706], ["O", 0.2751, 0.8122, 0.8689], ["O", 0.1946, 0.6314, 0.6601], ["O", 0.9367, 0.6573, 0.8205], ["O", 0.7085, 0.7137, 0.6579], ["O", 0.2298, 0.4332, 0.6856], ["Si", 0.4828, 0.5262, 0.933], ["O", 0.1622, 0.9101, 0.8091], ["O", 0.508, 0.0051, 0.6101], ["O", 0.1672, 0.8104, 0.9652], ["O", 0.1724, 0.6699, 0.9181], ["O", 0.7513, 0.1464, 0.7161], ["O", 0.3692, 0.181, 0.8143], ["Si", 0.8384, 0.8972, 0.8814], ["O", 0.29, 0.1241, 0.872], ["O", 0.6171, 0.337, 0.7124], ["O", 0.9027, 0.8904, 0.8109], ["O", 0.3581, 0.2893, 0.7017], ["O", 0.4075, 0.9456, 0.7265], ["O", 0.6375, 0.6729, 0.8055], ["In", 0.9329, 0.3239, 0.6456], ["Si", 0.6001, 0.5124, 0.7969], ["Si", 0.1607, 0.1706, 0.6271], ["O", 0.5233, 0.1119, 0.8492], ["In", 0.6599, 0.0167, 0.637], ["O", 0.6435, 0.203, 0.9201], ["Si", 0.7378, 0.8177, 0.8229], ["In", 0.9988, 0.6611, 0.64], ["O", 0.1549, 0.1295, 0.9198], ["Si", 0.2991, 0.2542, 0.7956], ["In", 0.5496, 0.0248, 0.6962]]}, "structure_after_r2scan": {"lattice_angstrom": [[9.228, 5.328, 0.0], [-9.228, 5.328, 0.0], [0.0, 0.0, 47.398]], "sites_fractional": [["Si", 0.0042, 0.4995, 0.5787], ["Si", 0.1649, 0.8312, 0.5799], ["Si", 0.0024, 0.0028, 0.5783], ["Si", 0.1646, 0.3313, 0.5785], ["Si", 0.336, 0.6716, 0.5794], ["Si", 0.3307, 0.1673, 0.5788], ["Si", 0.504, 0.5041, 0.5783], ["Si", 0.6677, 0.8346, 0.5762], ["Si", 0.5011, 0.0017, 0.5773], ["Si", 0.663, 0.3303, 0.579], ["Si", 0.8346, 0.6684, 0.5765], ["Si", 0.8321, 0.1706, 0.5769], ["C", 0.1686, 0.6674, 0.5654], ["C", 0.3313, 0.0005, 0.566], ["C", 0.1666, 0.1681, 0.5643], ["C", 0.3335, 0.501, 0.567], ["C", 0.5009, 0.8333, 0.5644], ["C", 0.4988, 0.3345, 0.5659], ["C", 0.6682, 0.6682, 0.5636], ["C", 0.8347, 0.0023, 0.5653], ["C", 0.6664, 0.1693, 0.5638], ["C", 0.8341, 0.4993, 0.5663], ["C", 0.0005, 0.8353, 0.5652], ["C", 0.0018, 0.3343, 0.5648], ["Si", 0.1673, 0.6669, 0.5255], ["Si", 0.3324, 1.0, 0.5257], ["Si", 0.1666, 0.1668, 0.5249], ["Si", 0.333, 0.4999, 0.5258], ["Si", 0.4997, 0.8329, 0.5249], ["Si", 0.4994, 0.3331, 0.5255], ["Si", 0.6668, 0.6668, 0.5244], ["Si", 0.8337, 0.0004, 0.525], ["Si", 0.6664, 0.1674, 0.5247], ["Si", 0.8335, 0.4994, 0.5255], ["Si", 0.0005, 0.834, 0.5252], ["Si", 0.0007, 0.3337, 0.525], ["C", 0.1667, 0.5, 0.5119], ["C", 0.3333, 0.8333, 0.5119], ["C", 0.1667, 1.0, 0.5119], ["C", 0.3333, 0.3333, 0.5119], ["C", 0.5, 0.6667, 0.5119], ["C", 0.5, 0.1667, 0.5119], ["C", 0.6667, 0.5, 0.5119], ["C", 0.8333, 0.8333, 0.5119], ["C", 0.6667, 1.0, 0.5119], ["C", 0.8333, 0.3333, 0.5119], ["C", 0.0, 0.6667, 0.5119], ["C", 0.0, 0.1667, 0.5119], ["Si", 0.1667, 0.5, 0.4719], ["Si", 0.3333, 0.8333, 0.4719], ["Si", 0.1667, 1.0, 0.4719], ["Si", 0.3333, 0.3333, 0.4719], ["Si", 0.5, 0.6667, 0.4719], ["Si", 0.5, 0.1667, 0.4719], ["Si", 0.6667, 0.5, 0.4719], ["Si", 0.8333, 0.8333, 0.4719], ["Si", 0.6667, 1.0, 0.4719], ["Si", 0.8333, 0.3333, 0.4719], ["Si", 0.0, 0.6667, 0.4719], ["Si", 0.0, 0.1667, 0.4719], ["C", 0.1667, 0.6667, 0.4586], ["C", 0.3333, 0.0, 0.4586], ["C", 0.1667, 0.1667, 0.4586], ["C", 0.3333, 0.5, 0.4586], ["C", 0.5, 0.8333, 0.4586], ["C", 0.5, 0.3333, 0.4586], ["C", 0.6667, 0.6667, 0.4586], ["C", 0.8333, 0.0, 0.4586], ["C", 0.6667, 0.1667, 0.4586], ["C", 0.8333, 0.5, 0.4586], ["C", 0.0, 0.8333, 0.4586], ["C", 0.0, 0.3333, 0.4586], ["Si", 0.1667, 0.6667, 0.4188], ["Si", 0.3333, 0.0, 0.4188], ["Si", 0.1667, 0.1667, 0.4188], ["Si", 0.3333, 0.5, 0.4188], ["Si", 0.5, 0.8333, 0.4188], ["Si", 0.5, 0.3333, 0.4188], ["Si", 0.6667, 0.6667, 0.4188], ["Si", 0.8333, 0.0, 0.4188], ["Si", 0.6667, 0.1667, 0.4188], ["Si", 0.8333, 0.5, 0.4188], ["Si", 0.0, 0.8333, 0.4188], ["Si", 0.0, 0.3333, 0.4188], ["C", 1.0, 0.5, 0.4056], ["C", 0.1667, 0.8333, 0.4056], ["C", 0.0, 0.0, 0.4056], ["C", 0.1667, 0.3333, 0.4056], ["C", 0.3333, 0.6667, 0.4056], ["C", 0.3333, 0.1667, 0.4056], ["C", 0.5, 0.5, 0.4056], ["C", 0.6667, 0.8333, 0.4056], ["C", 0.5, 1.0, 0.4056], ["C", 0.6667, 0.3333, 0.4056], ["C", 0.8333, 0.6667, 0.4056], ["C", 0.8333, 0.1667, 0.4056], ["Si", 1.0, 0.5, 0.3657], ["Si", 0.1667, 0.8333, 0.3657], ["Si", 0.0, 0.0, 0.3657], ["Si", 0.1667, 0.3333, 0.3657], ["Si", 0.3333, 0.6667, 0.3657], ["Si", 0.3333, 0.1667, 0.3657], ["Si", 0.5, 0.5, 0.3657], ["Si", 0.6667, 0.8333, 0.3657], ["Si", 0.5, 1.0, 0.3657], ["Si", 0.6667, 0.3333, 0.3657], ["Si", 0.8333, 0.6667, 0.3657], ["Si", 0.8333, 0.1667, 0.3657], ["C", 0.1667, 0.6667, 0.3524], ["C", 0.3333, 0.0, 0.3524], ["C", 0.1667, 0.1667, 0.3524], ["C", 0.3333, 0.5, 0.3524], ["C", 0.5, 0.8333, 0.3524], ["C", 0.5, 0.3333, 0.3524], ["C", 0.6667, 0.6667, 0.3524], ["C", 0.8333, 0.0, 0.3524], ["C", 0.6667, 0.1667, 0.3524], ["C", 0.8333, 0.5, 0.3524], ["C", 0.0, 0.8333, 0.3524], ["C", 0.0, 0.3333, 0.3524], ["H", 0.1667, 0.6667, 0.3298], ["H", 0.3333, 0.0, 0.3298], ["H", 0.1667, 0.1667, 0.3298], ["H", 0.3333, 0.5, 0.3298], ["H", 0.5, 0.8333, 0.3298], ["H", 0.5, 0.3333, 0.3298], ["H", 0.6667, 0.6667, 0.3298], ["H", 0.8333, 0.0, 0.3298], ["H", 0.6667, 0.1667, 0.3298], ["H", 0.8333, 0.5, 0.3298], ["H", 0.0, 0.8333, 0.3298], ["H", 0.0, 0.3333, 0.3298], ["Si", 0.0037, 0.5014, 0.0004], ["Si", 0.1661, 0.8293, 0.9995], ["Si", 1.0, 0.9994, 0.0006], ["Si", 0.1637, 0.3267, 0.9995], ["Si", 0.3307, 0.6653, 0.0002], ["Si", 0.3305, 0.1649, 0.0005], ["Si", 0.494, 0.4982, 0.0004], ["Si", 0.6704, 0.8308, 0.9998], ["Si", 0.5012, 0.0024, 0.9995], ["Si", 0.6668, 0.3356, 0.0011], ["Si", 0.8315, 0.6604, 0.9994], ["Si", 0.8271, 0.1653, 0.9989], ["C", 0.1672, 0.6667, 0.0146], ["C", 0.3324, 0.998, 0.0123], ["C", 0.1656, 0.1645, 0.0147], ["C", 0.3282, 0.4974, 0.0131], ["C", 0.5016, 0.8329, 0.0117], ["C", 0.4977, 0.3326, 0.0131], ["C", 0.6655, 0.6627, 0.0129], ["C", 0.8328, 0.0007, 0.0127], ["C", 0.6649, 0.1676, 0.0136], ["C", 0.8357, 0.4991, 0.0138], ["C", 0.9979, 0.83, 0.0119], ["C", 0.9977, 0.3303, 0.0117], ["Si", 0.1667, 0.6667, 0.0535], ["Si", 0.333, 0.9994, 0.0527], ["Si", 0.1665, 0.1665, 0.0536], ["Si", 0.3318, 0.4992, 0.053], ["Si", 0.5003, 0.8332, 0.0525], ["Si", 0.4993, 0.3331, 0.053], ["Si", 0.6665, 0.6657, 0.0529], ["Si", 0.8333, 0.0006, 0.0528], ["Si", 0.6665, 0.1669, 0.0531], ["Si", 0.8342, 0.5001, 0.0532], ["Si", 0.9995, 0.8323, 0.0526], ["Si", 0.9994, 0.3324, 0.0525], ["C", 0.1667, 0.5, 0.0663], ["C", 0.3333, 0.8333, 0.0663], ["C", 0.1667, 1.0, 0.0663], ["C", 0.3333, 0.3333, 0.0663], ["C", 0.5, 0.6667, 0.0663], ["C", 0.5, 0.1667, 0.0663], ["C", 0.6667, 0.5, 0.0663], ["C", 0.8333, 0.8333, 0.0663], ["C", 0.6667, 1.0, 0.0663], ["C", 0.8333, 0.3333, 0.0663], ["C", 0.0, 0.6667, 0.0663], ["C", 0.0, 0.1667, 0.0663], ["Si", 0.1667, 0.5, 0.1062], ["Si", 0.3333, 0.8333, 0.1062], ["Si", 0.1667, 1.0, 0.1062], ["Si", 0.3333, 0.3333, 0.1062], ["Si", 0.5, 0.6667, 0.1062], ["Si", 0.5, 0.1667, 0.1062], ["Si", 0.6667, 0.5, 0.1062], ["Si", 0.8333, 0.8333, 0.1062], ["Si", 0.6667, 1.0, 0.1062], ["Si", 0.8333, 0.3333, 0.1062], ["Si", 0.0, 0.6667, 0.1062], ["Si", 0.0, 0.1667, 0.1062], ["C", 0.1667, 0.6667, 0.1195], ["C", 0.3333, 0.0, 0.1195], ["C", 0.1667, 0.1667, 0.1195], ["C", 0.3333, 0.5, 0.1195], ["C", 0.5, 0.8333, 0.1195], ["C", 0.5, 0.3333, 0.1195], ["C", 0.6667, 0.6667, 0.1195], ["C", 0.8333, 0.0, 0.1195], ["C", 0.6667, 0.1667, 0.1195], ["C", 0.8333, 0.5, 0.1195], ["C", 0.0, 0.8333, 0.1195], ["C", 0.0, 0.3333, 0.1195], ["Si", 0.1667, 0.6667, 0.1594], ["Si", 0.3333, 0.0, 0.1594], ["Si", 0.1667, 0.1667, 0.1594], ["Si", 0.3333, 0.5, 0.1594], ["Si", 0.5, 0.8333, 0.1594], ["Si", 0.5, 0.3333, 0.1594], ["Si", 0.6667, 0.6667, 0.1594], ["Si", 0.8333, 0.0, 0.1594], ["Si", 0.6667, 0.1667, 0.1594], ["Si", 0.8333, 0.5, 0.1594], ["Si", 0.0, 0.8333, 0.1594], ["Si", 0.0, 0.3333, 0.1594], ["C", 1.0, 0.5, 0.1725], ["C", 0.1667, 0.8333, 0.1725], ["C", 0.0, 0.0, 0.1725], ["C", 0.1667, 0.3333, 0.1725], ["C", 0.3333, 0.6667, 0.1725], ["C", 0.3333, 0.1667, 0.1725], ["C", 0.5, 0.5, 0.1725], ["C", 0.6667, 0.8333, 0.1725], ["C", 0.5, 1.0, 0.1725], ["C", 0.6667, 0.3333, 0.1725], ["C", 0.8333, 0.6667, 0.1725], ["C", 0.8333, 0.1667, 0.1725], ["Si", 1.0, 0.5, 0.2125], ["Si", 0.1667, 0.8333, 0.2125], ["Si", 0.0, 0.0, 0.2125], ["Si", 0.1667, 0.3333, 0.2125], ["Si", 0.3333, 0.6667, 0.2125], ["Si", 0.3333, 0.1667, 0.2125], ["Si", 0.5, 0.5, 0.2125], ["Si", 0.6667, 0.8333, 0.2125], ["Si", 0.5, 1.0, 0.2125], ["Si", 0.6667, 0.3333, 0.2125], ["Si", 0.8333, 0.6667, 0.2125], ["Si", 0.8333, 0.1667, 0.2125], ["C", 0.1667, 0.6667, 0.2258], ["C", 0.3333, 0.0, 0.2258], ["C", 0.1667, 0.1667, 0.2258], ["C", 0.3333, 0.5, 0.2258], ["C", 0.5, 0.8333, 0.2258], ["C", 0.5, 0.3333, 0.2258], ["C", 0.6667, 0.6667, 0.2258], ["C", 0.8333, 0.0, 0.2258], ["C", 0.6667, 0.1667, 0.2258], ["C", 0.8333, 0.5, 0.2258], ["C", 0.0, 0.8333, 0.2258], ["C", 0.0, 0.3333, 0.2258], ["H", 0.1667, 0.6667, 0.2484], ["H", 0.3333, 0.0, 0.2484], ["H", 0.1667, 0.1667, 0.2484], ["H", 0.3333, 0.5, 0.2484], ["H", 0.5, 0.8333, 0.2484], ["H", 0.5, 0.3333, 0.2484], ["H", 0.6667, 0.6667, 0.2484], ["H", 0.8333, 0.0, 0.2484], ["H", 0.6667, 0.1667, 0.2484], ["H", 0.8333, 0.5, 0.2484], ["H", 0.0, 0.8333, 0.2484], ["H", 0.0, 0.3333, 0.2484], ["O", 0.6642, 0.8931, 0.825], ["Si", 0.5369, 0.3918, 0.6958], ["O", 0.0836, 0.4191, 0.8088], ["O", 0.1716, 0.2334, 0.8135], ["O", 0.1534, 0.2626, 0.8761], ["Si", 0.7463, 0.4906, 0.9452], ["O", 0.6222, 0.4934, 0.9259], ["Si", 0.6558, 0.0909, 0.944], ["O", 0.1617, 0.1745, 0.6612], ["O", 0.8052, 0.8258, 0.9144], ["Si", 0.658, 0.3225, 0.6473], ["O", 0.7977, 0.9994, 0.8777], ["O", 0.0281, 0.5229, 0.9659], ["O", 0.858, 0.1063, 0.6611], ["In", 0.8214, 0.5672, 0.8537], ["In", 0.8591, 0.023, 0.7011], ["Si", 0.3059, 0.422, 0.8819], ["O", 0.0196, 0.0149, 0.9663], ["O", 0.7003, 0.5099, 0.7688], ["Si", 0.0027, 0.7983, 0.8036], ["O", 0.8412, 0.2691, 0.8808], ["O", 0.0949, 0.1869, 0.7166], ["O", 0.9209, 0.4727, 0.7556], ["Si", 0.259, 0.7959, 0.7326], ["O", 0.0209, 0.9584, 0.8774], ["O", 0.5365, 0.5362, 0.6126], ["In", 0.1346, 0.5343, 0.7716], ["Si", 0.982, 0.7786, 0.7064], ["Si", 0.1632, 0.1538, 0.9529], ["O", 0.2422, 0.7451, 0.765], ["Si", 0.3657, 0.7137, 0.6474], ["O", 0.1594, 0.2974, 0.965], ["O", 0.349, 0.684, 0.6138], ["O", 0.2377, 0.1873, 0.764], ["In", 0.8232, 0.3543, 0.7176], ["O", 0.1512, 0.3062, 0.6142], ["O", 0.1481, 0.8156, 0.6135], ["O", 0.6444, 0.3193, 0.6131], ["O", 0.5598, 0.3812, 0.6617], ["O", 0.8213, 0.673, 0.612], ["O", 0.6389, 0.845, 0.6955], ["O", 0.567, 0.5562, 0.7019], ["O", 0.2346, 0.6481, 0.7147], ["O", 0.4384, 0.4077, 0.7907], ["O", 0.4556, 0.8777, 0.659], ["O", 0.9085, 0.1844, 0.8288], ["Si", 0.217, 0.2664, 0.6908], ["Si", 0.758, 0.3285, 0.9003], ["In", 0.4933, 0.2842, 0.8521], ["O", 0.2021, 0.4161, 0.7488], ["O", 0.7733, 0.7515, 0.8579], ["O", 0.9979, 0.4153, 0.6901], ["Si", 0.1801, 0.6528, 0.8838], ["O", 0.3078, 0.1753, 0.6135], ["In", 0.6978, 0.0626, 0.8502], ["O", 0.5158, 0.0214, 0.9651], ["O", 0.6759, 0.823, 0.6119], ["O", 0.828, 0.1785, 0.6109], ["O", 0.829, 0.4356, 0.6537], ["O", 0.9236, 0.8867, 0.7131], ["O", 0.6738, 0.353, 0.9668], ["O", 0.0159, 0.559, 0.8705], ["Si", 0.6794, 0.6783, 0.625], ["Si", 0.676, 0.8288, 0.9323], ["O", 0.6547, 0.4315, 0.8238], ["O", 0.022, 0.0228, 0.6132], ["Si", 0.0309, 0.244, 0.8044], ["O", 0.8012, 0.1609, 0.9643], ["O", 0.6826, 0.3906, 0.8785], ["O", 0.5296, 0.6824, 0.9237], ["O", 0.0144, 0.4937, 0.6133], ["In", 0.0218, 0.3705, 0.8555], ["O", 0.1373, 0.831, 0.7214], ["Si", 0.1699, 0.6644, 0.9519], ["O", 0.4505, 0.6376, 0.6611], ["Si", 0.1699, 0.5301, 0.6905], ["O", 0.3098, 0.1632, 0.9661], ["O", 0.996, 0.7552, 0.6737], ["O", 0.6267, 0.1691, 0.6611], ["Si", 0.158, 0.1129, 0.8861], ["O", 0.2326, 0.5271, 0.8764], ["O", 0.9918, 0.188, 0.7716], ["In", 0.3099, 0.9656, 0.8413], ["O", 0.8659, 0.6199, 0.7217], ["O", 0.3445, 0.4205, 0.9152], ["O", 0.653, 0.9629, 0.9256], ["O", 0.4312, 0.4409, 0.8617], ["O", 0.3114, 0.6642, 0.9656], ["O", 0.8252, 0.6364, 0.9647], ["Si", 0.1356, 0.245, 0.7505], ["O", 0.6948, 0.8273, 0.9661], ["Si", 0.8617, 0.5918, 0.7558], ["Si", 0.5911, 0.6889, 0.6817], ["O", 0.4734, 0.4979, 0.9665], ["O", 0.845, 0.4646, 0.9223], ["O", 0.9645, 0.7446, 0.7707], ["O", 0.2787, 0.8014, 0.8687], ["O", 0.1985, 0.6217, 0.6602], ["O", 0.946, 0.6476, 0.8202], ["O", 0.7113, 0.7058, 0.6579], ["O", 0.236, 0.4239, 0.6857], ["Si", 0.49, 0.5214, 0.933], ["O", 0.1694, 0.9029, 0.8092], ["O", 0.5083, 0.001, 0.6104], ["O", 0.1686, 0.8069, 0.9649], ["O", 0.1748, 0.6622, 0.9181], ["O", 0.7572, 0.1353, 0.7163], ["O", 0.3782, 0.169, 0.8148], ["Si", 0.847, 0.8861, 0.8821], ["O", 0.2975, 0.1161, 0.8726], ["O", 0.6249, 0.3329, 0.7131], ["O", 0.9087, 0.8789, 0.8115], ["O", 0.3648, 0.2799, 0.7015], ["O", 0.4144, 0.933, 0.7272], ["O", 0.6463, 0.658, 0.8067], ["In", 0.9436, 0.3196, 0.6449], ["Si", 0.6097, 0.4987, 0.7973], ["Si", 0.1619, 0.1652, 0.627], ["O", 0.5308, 0.0994, 0.85], ["In", 0.6627, 0.0131, 0.6367], ["O", 0.6465, 0.1957, 0.9204], ["Si", 0.7448, 0.8037, 0.8241], ["In", 0.0008, 0.6546, 0.6394], ["O", 0.1589, 0.1267, 0.92], ["Si", 0.308, 0.2414, 0.7958], ["In", 0.5549, 0.0118, 0.6965]]}, "definitions": "The barrier for holes is the channel's valence edge less the insulator's, and that for electrons is the insulator's conduction edge less the channel's. By our own rule, the glass's valence edge passes over one filled level for every 20 anions, which in oxides usually puts it 0.2 to 0.7 eV under the highest, and with nitrogen can put it further. Its conduction edge passes over up to as many empty levels that are spread over fewer than ten atoms.", "run_times": ["r²SCAN and HSE06 on the channel's crystal (8 atoms): 8 s on 16 vCPUs (Intel Xeon).", "melt, quench and vibrations of the glass with PET-MAD, 6 runs (114 atoms): 982 to 2,433 s each on 4 vCPUs (AMD EPYC, Intel Xeon).", "r²SCAN relaxation of the glass in the DFT code, 6 runs (114 atoms): 169 to 871 s each on 16 vCPUs (AMD EPYC).", "levels of the glass in the DFT code, once with HSE06 and twice with dielectric-dependent PBE0, 6 runs (114 atoms): 224 to 429 s each on 16 vCPUs (AMD EPYC, Intel Xeon).", "melt and quench of the insulator on the channel with PET-MAD, 10 runs (294 atoms): 911 to 2,021 s each on 16 vCPUs (AMD EPYC, Intel Xeon).", "r²SCAN relaxation of the stack in the DFT code, 10 runs (390 atoms): 237 to 1,287 s each on 16 vCPUs (AMD EPYC, Intel Xeon)."]}